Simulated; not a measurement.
{"formula": "YbAg3P2S8", "space_group": "C2/c", "property": "relaxed structure and formation energy", "method": {"name": "r²SCAN", "program": "dft", "known_error": "On compounds other than oxides and halides in our tests, it missed measured formation enthalpies by 0.06 eV per atom and volumes by 1.6% on average. Its competing phases and elements may have used any of our builds. Put on one zero, their energies agreed within 0.13 meV per atom in nine of ten, but about one magnetic run in fifty ended in another state."}, "notes": ["The values with spin–orbit coupling rest on a further run, with no atom moved and the spins started along c. All the others leave it out.", "The hull is built from a list of measured and predicted phases of these elements, in the same method. Most of those were relaxed by a learned potential and then loosely by DFT, which in a few left the potential's cell as it was.", "In our tests the cohesive energies of 22 transition metals missed by 0.4 eV per atom on average, and a compound carries its elements' errors in proportion.", "The states at the Fermi level are averaged over about 0.1 eV.", "A label such as Ag1 counts that element's sites, in the structure's order.", "The formation energy is relative to fcc Ag, fcc Yb, black P (measured enthalpies usually start from red P or else from white P, which lies higher) and orthorhombic S₈.", "Our list of phases has no other structure of this formula, so none was compared.", "r²SCAN binds trivalent Yb too weakly, by about 0.6 eV for each Yb atom beyond its usual error, and divalent YbCl₂ by 0.4, in our tests against measurement. It also puts Yb's filled 4f levels too high, which narrows the gap of a compound of divalent Yb or closes it.", "r²SCAN can give a metal moments that are too large, or that the real one lacks, and can choose the wrong order."], "caution": "Some of these results are doubtful; see the notes after them.", "structure": {"cell": {"a": 16.943, "b": 9.275, "c": 9.454, "beta": 123.37}, "sites": [["Ag", "4e", 0, 0.0719, 0.25], ["Ag", "8f", 0.1506, 0.1129, 0.772], ["Yb", "4e", 0, 0.4675, 0.25], ["P", "8f", 0.0978, 0.2577, 0.0672], ["S", "8f", 0.0421, 0.3221, 0.5827], ["S", "8f", 0.1254, 0.0527, 0.0216], ["S", "8f", 0.134, 0.2605, 0.3116], ["S", "8f", 0.1697, 0.4063, 0.0227]], "relaxed_in": "r²SCAN", "before_relaxation": {"source": "a guess, made by putting other elements into another crystal's structure, and relaxing or resizing it with learned potentials", "space_group": "C2/c", "cell": {"a": 17.138, "b": 9.3, "c": 9.445, "beta": 123.43}, "sites": [["Ag", "4e", 0, 0.0716, 0.25], ["Ag", "8f", 0.1515, 0.1127, 0.7721], ["Yb", "4e", 0, 0.4686, 0.25], ["P", "8f", 0.0973, 0.2583, 0.0679], ["S", "8f", 0.041, 0.321, 0.584], ["S", "8f", 0.1247, 0.055, 0.0204], ["S", "8f", 0.1317, 0.261, 0.3114], ["S", "8f", 0.1685, 0.407, 0.0254]]}}, "values": {"formation_energy_eV_per_atom": -0.612, "energy_above_hull_meV_per_atom": 0, "cohesive_energy_eV_per_atom": 3.54, "band_gap_eV": 0.0, "states_at_fermi_level_per_eV_per_atom": 0.58, "unenhanced_sommerfeld_coefficient_mJ_per_K2_per_mol_of_atoms": 1.37, "density_g_per_cm3": 4.36, "volume_Å3_per_atom": 22.16, "magnetic_order": "antiferromagnetic", "kind_of_order_is_decided_in_this_method": true, "net_moment_μB_per_formula_unit": 0.0, "formation_energy_with_spin_orbit_eV_per_atom": -0.616, "band_gap_with_spin_orbit_eV": 0.0, "states_at_fermi_level_with_spin_orbit_per_eV_per_atom": 0.59, "dimensions_of_bonding": 3, "is_polar": false, "nearest_neighbours_Å": {"P–S": 2.03, "Ag–S": 2.54, "Yb–S": 2.78}, "neighbours": {"Ag1": "4 S (2 at 2.54 and 2 at 2.67 Å) and 2 Ag at 2.98 Å [AgS₄, with angles of 87, 98, 126 and 131°]", "Ag2": "4 S at 2.56 to 2.68 Å and 1 Ag at 2.98 Å [AgS₄, with angles of 91 to 132°]", "Yb": "8 S at 2.78 to 3.12 Å [YbS₈ triangular dodecahedron]", "P": "4 S at 2.03 to 2.07 Å", "S1": "1 P at 2.07 Å, 1 Ag at 2.59 Å and 2 Yb at 2.84 and 3.12 Å", "S2": "1 P at 2.06 Å and 3 Ag (1 at 2.54, 1 at 2.65 and 1 at 2.68 Å)", "S3 and S4": "1 P at 2.03 to 2.04 Å, 1 Ag at 2.56 to 2.67 Å and 1 Yb at 2.78 to 2.85 Å"}, "shortest_distances_of_other_pairs_Å": {"Ag–Yb": 3.67}, "lowest_mixture_of_other_formulas": [{"formula": "Ag3PS4", "space_group": "Pmn2_1", "share_of_atoms": 0.571, "formation_energy_eV_per_atom": -0.266, "structure_is_from": "the Materials Project"}, {"formula": "YbPS4", "space_group": "I4_1/acd", "share_of_atoms": 0.429, "formation_energy_eV_per_atom": -1.055, "structure_is_from": "the Materials Project"}], "energy_above_that_mixture_meV_per_atom": -8}, "notes_on_the_results": {"notes": ["DFT reaches this structure both by itself and after a learned potential has taken the relaxation's first steps. No distortion of lower symmetry was looked for, except any that an order of spins or orbitals brings, so the crystal may be unstable against one.", "Through its 4 S, Ag1 shares an edge with 1 Yb, and corners with 4 Ag (Ag–S–Ag 70 to 106°) and 4 P. Through its 4 S, Ag2 shares corners with 4 Ag (Ag–S–Ag 70 to 152°), 3 Yb and 4 P. Through its 8 S, Yb shares edges with 1 Ag, 2 Yb and 4 P, and corners with 6 Ag. Through its 4 S, P shares edges with 2 Yb, and corners with 6 Ag.", "The relaxed crystal is itself among the listed phases, one built by analogy with a form of YAg₃P₂S₈.", "Any gap is under 0.05 eV. Its Fermi level lies about 0.1 eV below a gap of about 2.4 eV, with 4 holes between them for every 56 atoms.", "With an open 4f shell on Yb, the crystal may really have a gap: in our tests r²SCAN left none in NaYbS₂, to which HSE06 gave 2.2 eV."]}, "run_times": {"relaxation_and_ground_state": ["The learned potential PET-MAD, first guess at the structure, which DFT may not use (28 atoms): 14 s on 4 vCPUs (AMD EPYC).", "r²SCAN single point, 17 runs: from 9 s (28 atoms, 60 k-points, light settings) to 2.5 min (28 atoms, 144 k-points, spin-polarised) on 16 vCPUs (Intel Xeon), summing to 17 min.", "r²SCAN relaxation, 4 runs (spin-polarised): from 39 s (28 atoms, 3×3×3 k-mesh, 5 steps) to 3.2 min (28 atoms, 144 k-points, 5 steps) on 16 vCPUs (Intel Xeon), summing to 7.9 min.", "r²SCAN single point with band energies (56 atoms, 72 k-points, bands at 98 k-points, spin-polarised): 4.1 min on 16 vCPUs (Intel Xeon).", "r²SCAN single point with density of states (56 atoms, 18 k-points, 144-point k-mesh for the density of states, spin-polarised): 6.5 min on 16 vCPUs (Intel Xeon).", "r²SCAN+SOC single point with density of states, with its SCF unconverged (56 atoms, 18 k-points, 144-point k-mesh for the density of states): 3.6 h on 16 vCPUs (Intel Xeon).", "r²SCAN+SOC single point with density of states (56 atoms, 18 k-points, 144-point k-mesh for the density of states): 2.8 h on 32 vCPUs (Intel Xeon).", "Together these used 155 vCPU-hours."]}}